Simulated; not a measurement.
{"material": "amorphous SiO₂/largely crystalline HfO₂ with an oxide layer of 75% Li and 25% Ga", "family": "dipole layers between amorphous silica and largely crystalline hafnia", "design": {"dopant": "Li", "codopant": "Ga", "share": 25}, "added_cations_1e14_per_cm2": {"Ga": 1.81, "Li": 5.44}, "method": "Learned potentials made this structure. NEP89 quenched the two films, and PET-MAD relaxed them, and then, with every mass set to 25 u, melted the middle of the stack at 5000 K, held it at 3200 K for 4.5 ps, cooled it to 1400 K in 9 ps and then to 100 K, and relaxed it. r²SCAN at 500 eV (PAW, Γ point, dipole correction) then relaxed it for up to 12 steps, towards 0.12 eV/Å. Atoms tagged 0 stayed where the potentials put them, and those tagged 2 moved as one body. The undoped stacks' and crystalline oxides' values were calculated beforehand in the DFT code, with the same PAW files. A threshold shift is the vacuum step of a blank, which is the same stack with a layer of HfO₂, less this stack's.", "check_against_measurements": "This method missed its check: for six elements, differences between mean shifts were 0.32 V off, where 0.25 was allowed and predicting no change gives 0.44. That supports a large change's direction, and not its size. The other quantities are unchecked. No measured shift was compared for Ga. No measured shift was compared for Li.", "limits": "There is no silicon channel, gate metal or fixed charge, and the layer was put at the interface by hand. The potentials have no explicit long-range electrostatics. PET-MAD's energies favour large dipoles more than r²SCAN's do, so it probably exaggerates differences between layers. The slab's free faces can set its gap. The melt's height is fixed by an assumed volume for each oxide, which the added thickness mostly repeats.", "note": "This is one small glass. Its step scatters from glass to glass by 0.6 to 1.2 V, depending on the layer, so only the mean of many is a prediction. A state's shares are as the DFT code divides it among the atoms, and another division would give other shares.", "zero_of_the_shifts": "The blank only adds HfO₂ to HfO₂, which should shift nothing, yet its vacuum step lies 0.26 ± 0.05 V from that of the stack with no layer, for an unknown cause. So the zero of these shifts is unsure by about that much, and those from the blank were mostly more negative than the measured ones.", "threshold_shift_of_all_cells_V": {"mean": -0.715, "standard_error": 0.075, "cells": 126, "mean_from_the_stack_with_no_layer": -0.449}, "r2SCAN": {"vacuum_step_hafnia_less_silica_eV": -1.226, "slab_gap_eV": 4.069, "highest_filled_state_shares": {"O": 0.94, "Si": 0.02, "Hf": 0.03, "Li": 0.0, "Ga": 0.01}, "lowest_empty_state_shares": {"O": 0.5, "Si": 0.0, "Hf": 0.45, "Li": 0.01, "Ga": 0.04}, "threshold_shift_V": -1.159, "largest_force_left_eV_per_angstrom": 0.118, "dopants": {"Ga": {"effective_coordination_number": 3.89, "oxygen_bond_angstrom": 1.85, "share_of_its_oxygens_on_Si": 0.25, "share_of_its_oxygens_on_Hf": 0.75}, "Li": {"effective_coordination_number": 3.04, "oxygen_bond_angstrom": 1.916, "share_of_its_oxygens_on_Si": 0.72, "share_of_its_oxygens_on_Hf": 0.39}}, "Si_O_Si_bridges": 41, "oxygens_on_one_Si": 14, "O_O_bonds": 0}, "structure_from_the_learned_potentials": {"cell_angstrom": [10.5, 10.5, 28.0], "elements": "O Si Si Si O O O Si O O O Si Si O Si O Si Si Si O Si O O Si O O O Si Si O O O O O Si O O Si O O Si O O O O Si O O Si O O O O Si O Si O O O Si Si O O Si O O O O O O O O Hf O O Hf O O O O Hf O O Hf Hf O Hf O O O Hf O Hf O O O O O Hf O Hf O O O Hf O O Hf O O Hf Hf O O Hf O O O O Hf Hf O O O O Hf O Hf O O Hf O O O Hf O O O Hf O Hf O O Hf Li Ga O O O O Ga Li Li O O Li Li Li", "tags": "11100011111001000110111001011001110001011000001100101011000001110010000121212211121221122211111221212111221211112122221122111122221211222222112111111111111111", "positions_angstrom": [[3.275, 4.502, 12.432], [4.52, 4.011, 11.548], [6.382, 7.331, 9.284], [1.159, 3.825, 6.084], [6.919, 7.622, 6.1], [6.469, 1.469, 6.321], [10.247, 3.955, 9.879], [9.849, 4.101, 12.59], [1.973, 9.418, 10.374], [10.15, 2.542, 12.217], [5.287, 8.206, 10.057], [8.874, 3.632, 6.409], [10.361, 4.846, 8.584], [2.086, 7.272, 16.72], [3.841, 4.795, 5.888], [1.033, 4.197, 7.67], [7.846, 0.888, 6.998], [7.209, 0.429, 10.102], [4.513, 9.654, 10.143], [4.77, 3.497, 5.489], [6.367, 1.895, 12.382], [0.022, 0.716, 10.596], [5.451, 8.458, 13.712], [8.081, 8.376, 6.983], [1.217, 0.791, 8.32], [1.355, 0.347, 12.854], [1.856, 8.238, 7.501], [2.824, 7.09, 15.21], [0.894, 10.223, 9.603], [8.982, 2.022, 6.703], [10.392, 9.069, 8.953], [4.933, 2.494, 11.912], [7.266, 6.316, 10.172], [7.578, 6.916, 12.669], [2.26, 1.358, 7.218], [3.602, 4.779, 7.487], [3.718, 9.927, 8.711], [10.463, 0.924, 12.269], [2.317, 4.683, 5.295], [7.371, 1.824, 11.038], [1.958, 4.673, 13.371], [7.567, 8.204, 8.543], [1.594, 2.268, 6.069], [10.159, 4.002, 5.458], [4.715, 6.122, 5.566], [6.066, 3.047, 6.372], [5.809, 4.972, 11.796], [5.603, 0.338, 9.968], [0.318, 7.854, 7.977], [0.245, 6.421, 8.75], [4.121, 9.716, 11.752], [8.157, 9.908, 6.442], [3.931, 0.213, 14.225], [4.162, 3.597, 8.429], [7.885, 9.703, 10.812], [7.258, 5.71, 11.699], [7.372, 3.883, 5.847], [3.384, 2.216, 8.03], [7.768, 0.681, 8.584], [3.17, 9.232, 7.335], [5.41, 7.195, 6.576], [4.063, 4.002, 9.975], [6.913, 2.858, 13.531], [4.905, 9.882, 13.238], [5.585, 6.609, 8.091], [2.811, 0.039, 6.441], [0.674, 5.004, 12.385], [9.612, 7.793, 6.856], [8.996, 4.578, 7.732], [4.389, 8.449, 6.644], [5.712, 3.369, 7.944], [2.663, 8.431, 14.355], [4.198, 0.11, 22.276], [1.596, 8.804, 19.005], [5.67, 0.112, 20.891], [2.993, 0.074, 18.534], [2.905, 8.868, 22.648], [8.19, 7.11, 20.697], [9.354, 1.91, 18.627], [7.264, 8.944, 19.101], [0.197, 3.033, 15.673], [8.194, 3.611, 20.698], [0.284, 9.099, 15.224], [4.198, 3.611, 22.279], [6.782, 5.364, 21.183], [6.384, 3.532, 16.816], [7.727, 3.659, 15.136], [5.665, 7.112, 20.889], [0.099, 1.86, 22.699], [0.098, 8.862, 22.702], [9.158, 10.407, 15.143], [9.776, 7.227, 17.787], [8.234, 3.489, 18.498], [6.835, 2.025, 19.041], [7.944, 8.9, 14.774], [2.945, 0.112, 20.69], [5.346, 8.86, 22.704], [6.863, 5.635, 15.045], [9.45, 3.611, 22.279], [6.632, 0.297, 17.156], [1.532, 5.365, 21.177], [1.854, 1.798, 19.119], [9.49, 4.148, 14.191], [4.042, 1.854, 17.938], [1.535, 1.863, 21.176], [0.414, 7.114, 20.886], [9.077, 4.097, 16.798], [6.785, 1.861, 21.184], [6.572, 7.277, 17.2], [4.154, 5.307, 18.115], [2.015, 10.336, 14.754], [8.029, 7.16, 18.568], [5.67, 3.612, 20.892], [7.239, 5.319, 18.965], [1.534, 8.864, 21.175], [0.419, 0.113, 20.886], [0.097, 5.362, 22.702], [5.343, 5.362, 22.705], [9.409, 9.946, 17.278], [2.68, 3.598, 18.508], [9.448, 7.112, 22.279], [8.196, 0.105, 20.698], [4.129, 8.817, 18.45], [8.573, 1.871, 15.553], [6.21, 0.362, 12.905], [8.15, 0.303, 18.54], [2.943, 3.614, 20.695], [9.453, 0.109, 22.278], [8.156, 5.364, 22.652], [8.159, 1.864, 22.654], [0.503, 8.663, 17.171], [2.903, 5.367, 22.648], [9.276, 0.224, 13.097], [1.526, 3.578, 16.994], [6.784, 8.862, 21.182], [2.938, 7.121, 20.693], [0.418, 3.614, 20.886], [2.906, 1.864, 22.648], [4.195, 7.113, 22.277], [5.347, 1.861, 22.705], [3.048, 7.052, 18.575], [0.492, 1.139, 15.312], [8.156, 8.861, 22.655], [5.642, 5.655, 16.724], [0.694, 2.43, 9.771], [6.911, 7.47, 14.293], [1.812, 5.406, 19.113], [1.58, 3.382, 14.232], [4.304, 6.59, 15.645], [2.115, 10.179, 16.834], [5.761, 1.852, 17.452], [8.863, 8.474, 10.026], [5.844, 9.028, 17.602], [8.482, 4.595, 11.795], [2.132, 5.908, 14.379], [7.817, 9.558, 12.651], [2.293, 9.244, 12.102], [8.617, 3.188, 10.413]]}, "structure_after_r2SCAN": {"cell_angstrom": [10.5, 10.5, 28.0], "elements": "O Si Si Si O O O Si O O O Si Si O Si O Si Si Si O Si O O Si O O O Si Si O O O O O Si O O Si O O Si O O O O Si O O Si O O O O Si O Si O O O Si Si O O Si O O O O O O O O Hf O O Hf O O O O Hf O O Hf Hf O Hf O O O Hf O Hf O O O O O Hf O Hf O O O Hf O O Hf O O Hf Hf O O Hf O O O O Hf Hf O O O O Hf O Hf O O Hf O O O Hf O O O Hf O Hf O O Hf Li Ga O O O O Ga Li Li O O Li Li Li", "tags": "11100011111001000110111001011001110001011000001100101011000001110010000121212211121221122211111221212111221211112122221122111122221211222222112111111111111111", "positions_angstrom": [[3.259, 4.665, 12.398], [4.497, 4.124, 11.534], [6.366, 7.36, 9.275], [1.159, 3.825, 6.084], [6.919, 7.622, 6.1], [6.469, 1.469, 6.321], [10.251, 3.972, 9.886], [9.846, 4.233, 12.527], [1.946, 9.474, 10.394], [10.159, 2.676, 12.173], [5.292, 8.252, 10.056], [8.874, 3.632, 6.409], [10.361, 4.846, 8.584], [2.047, 7.54, 16.655], [3.841, 4.795, 5.888], [1.033, 4.197, 7.67], [7.846, 0.888, 6.998], [7.194, 0.497, 10.1], [4.521, 9.702, 10.139], [4.77, 3.497, 5.489], [6.359, 2.028, 12.356], [-0.017, 0.779, 10.56], [5.438, 8.62, 13.718], [8.081, 8.376, 6.983], [1.217, 0.791, 8.32], [1.348, 0.51, 12.797], [1.856, 8.238, 7.501], [2.776, 7.31, 15.15], [0.863, 10.249, 9.603], [8.982, 2.022, 6.703], [10.392, 9.069, 8.953], [4.905, 2.61, 11.925], [7.256, 6.364, 10.163], [7.559, 7.019, 12.656], [2.26, 1.358, 7.218], [3.602, 4.779, 7.487], [3.718, 9.927, 8.711], [10.446, 1.062, 12.221], [2.317, 4.683, 5.295], [7.341, 1.922, 10.998], [1.932, 4.876, 13.312], [7.567, 8.204, 8.543], [1.594, 2.268, 6.069], [10.159, 4.002, 5.458], [4.715, 6.122, 5.566], [6.066, 3.047, 6.372], [5.784, 5.08, 11.789], [5.59, 0.4, 9.952], [0.318, 7.854, 7.977], [0.245, 6.421, 8.75], [4.116, 9.806, 11.739], [8.157, 9.908, 6.442], [3.927, 0.402, 14.18], [4.162, 3.597, 8.429], [7.872, 9.781, 10.826], [7.238, 5.806, 11.694], [7.372, 3.883, 5.847], [3.384, 2.216, 8.03], [7.768, 0.681, 8.584], [3.17, 9.232, 7.335], [5.41, 7.195, 6.576], [4.055, 4.051, 9.962], [6.936, 3.01, 13.475], [4.891, 10.031, 13.216], [5.585, 6.609, 8.091], [2.811, 0.039, 6.441], [0.65, 5.164, 12.318], [9.612, 7.793, 6.856], [8.996, 4.578, 7.732], [4.389, 8.449, 6.644], [5.712, 3.369, 7.944], [2.621, 8.652, 14.291], [4.161, 0.457, 22.208], [1.547, 9.137, 18.94], [5.634, 0.458, 20.823], [2.94, 0.402, 18.466], [2.869, 9.215, 22.58], [8.154, 7.456, 20.628], [9.302, 2.228, 18.552], [7.209, 9.278, 19.029], [0.17, 3.273, 15.642], [8.157, 3.957, 20.63], [0.264, 9.35, 15.182], [4.161, 3.958, 22.21], [6.745, 5.71, 21.114], [6.354, 3.813, 16.759], [7.704, 3.879, 15.076], [5.628, 7.459, 20.82], [0.062, 2.207, 22.631], [0.062, 9.209, 22.633], [9.129, 10.645, 15.11], [9.73, 7.527, 17.778], [8.195, 3.812, 18.43], [6.792, 2.352, 18.974], [7.938, 9.106, 14.732], [2.908, 0.458, 20.622], [5.309, 9.206, 22.636], [6.853, 5.856, 15.028], [9.413, 3.957, 22.211], [6.587, 0.602, 17.091], [1.495, 5.712, 21.109], [1.813, 2.135, 19.052], [9.47, 4.319, 14.123], [3.996, 2.163, 17.863], [1.498, 2.21, 21.107], [0.377, 7.461, 20.818], [9.047, 4.368, 16.712], [6.748, 2.208, 21.116], [6.508, 7.592, 17.112], [4.134, 5.634, 18.094], [1.995, 10.567, 14.704], [7.961, 7.494, 18.491], [5.633, 3.959, 20.823], [7.181, 5.649, 18.875], [1.498, 9.21, 21.106], [0.382, 0.459, 20.817], [0.06, 5.709, 22.633], [5.307, 5.709, 22.636], [9.382, 10.225, 17.238], [2.647, 3.927, 18.445], [9.411, 7.458, 22.21], [8.159, 0.452, 20.63], [4.079, 9.15, 18.39], [8.535, 2.1, 15.544], [6.203, 0.5, 12.885], [8.112, 0.618, 18.467], [2.906, 3.96, 20.626], [9.416, 0.456, 22.209], [8.12, 5.71, 22.584], [8.122, 2.21, 22.585], [0.47, 8.933, 17.127], [2.866, 5.714, 22.58], [9.253, 0.402, 13.067], [1.521, 3.888, 16.918], [6.747, 9.208, 21.113], [2.902, 7.467, 20.624], [0.381, 3.96, 20.818], [2.87, 2.211, 22.579], [4.158, 7.46, 22.208], [5.31, 2.208, 22.636], [3.026, 7.365, 18.511], [0.461, 1.383, 15.252], [8.12, 9.207, 22.586], [5.623, 5.925, 16.686], [0.67, 2.435, 9.722], [6.917, 7.66, 14.264], [1.771, 5.741, 19.041], [1.561, 3.604, 14.202], [4.248, 6.787, 15.593], [2.09, 10.467, 16.766], [5.72, 2.154, 17.401], [8.836, 8.529, 10.042], [5.789, 9.348, 17.512], [8.466, 4.699, 11.748], [2.091, 6.145, 14.283], [7.816, 9.72, 12.665], [2.284, 9.344, 12.123], [8.574, 3.288, 10.372]]}, "run_times": ["melt and quench of 2 cells with the learned potential PET-MAD, 64 runs (158 atoms): 2,067 to 6,569 s each on 4 vCPUs (AMD EPYC, Intel Xeon).", "r²SCAN relaxation, 126 runs (158 atoms): 96 to 869 s each on 16 vCPUs (AMD EPYC, Intel Xeon).", "HSE06 single point, 4 runs (158 atoms): 362 to 880 s each on 16 vCPUs (AMD EPYC, Intel Xeon)."]}